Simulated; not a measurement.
{"formula": "Ti4CrIn3", "space_group": "P4/mmm", "property": "optical response and colour of a metal", "method": {"name": "r²SCAN", "program": "dft", "known_error": "In our tests on 21 metals, its reflectance near 633 nm missed the measured one by 4 percentage points in the median, but by 19 to 28 in copper, TiN and AuAl₂, and in an earlier test by 38 in VN."}, "notes": ["The spectrum is that of independent particles, without local fields or spin–orbit coupling. The free electrons' damping isn't calculated, but taken as 0.1 eV. The transitions between bands are smeared by 0.1 eV, and their lifetimes, which would smooth peaks and dips, are left out.", "A reflectance is a flat surface's at normal incidence, and the colour is that of its mirror reflection in daylight. They and ε are means over polarisations. The film is free-standing and has that mean ε, and the sunlight is AM1.5G. The sphere is far smaller than the wavelength, and a value for a range is a mean over photon energy.", "These are the figures of the magnetic order that is given, and can change much with that order. The plasma energy and colour can be far off if the moments are false.", "The lowest plasmon is taken as the first energy at which ε₁ rises through zero with an ε₂ under 2, or under 5 if that zero is sharp. The strongest peak of energy loss can lie far higher. Over 8 eV ε₁ often grazes zero, so the plasmon can be many eV wide, and another zero could have counted. Its energy hasn't been tested against measurement.", "The remaining notes are on the crystal's structure and ground state.", "r²SCAN puts the magnetic metals Cr, Fe and Co too low in energy beside many of their compounds, so one that has been made can seem unstable, most of all where that element is among its competing phases.", "r²SCAN can give a metal moments that are too large, or that the real one lacks, and can choose the wrong order."], "caution": "The crystal's structure or ground state is in some doubt; see the notes after the results.", "structure": {"cell": {"a": 3.11, "c": 14.703}, "sites": [["Ti", "2g", 0, 0, 0.0927], ["Ti", "2g", 0, 0, 0.3623], ["Cr", "1c", 0.5, 0.5, 0], ["In", "1d", 0.5, 0.5, 0.5], ["In", "2h", 0.5, 0.5, 0.2291]], "relaxed_in": "r²SCAN", "starting_structure": "a calculated one from the Alexandria database"}, "values": {"unscreened_plasma_energy_of_free_electrons_eV": 3.12, "least_unscreened_plasma_energy_over_polarisations_eV": 1.72, "polarisation_of_plasmon_and_onset": "across c", "lowest_plasmon_eV": 14.05, "interband_onset_eV": null, "reflectance_percent": {"450 nm": 48, "550 nm": 50, "633 nm": 51, "650 nm": 52}, "permittivity_at_633_nm": {"ε1": 4.4, "ε2": 21}, "interband_ε2": {"0.5 eV": 40, "0.75 eV": 31, "1 eV": 26, "1.25 eV": 26, "1.5 eV": 28, "2 eV": 20, "3 eV": 17, "5 eV": 12}, "colour_CIELAB": {"L*": 76, "a*": 0, "b*": 2, "C*": 2}, "sunlight_absorbed_by_an_opaque_piece_percent": 47, "daylight_through_a_10_nm_film_percent": 22, "width_of_hyperbolic_range_eV": 0.0, "absorption_of_a_small_sphere_in_water_um2_per_um3": {"400 to 700 nm": 12, "700 to 1350 nm": 4.5}, "mean_interband_ε2_from_800_to_2500_nm": 29}, "ground_state": {"method": "r²SCAN", "program": "dft", "energy_above_hull_meV_per_atom": 41, "magnetic_order": "ferrimagnetic", "kind_of_order_is_decided_in_this_method": false}, "notes_on_the_results": {"notes": ["The free electrons' plasma energy is 3.12 eV (3.6 across c and 1.7 along c). The plasmon is given for light polarised across c, where the crystal conducts best. That polarisation's ε₁ first rises through zero at 0.70 eV, but with an ε₂ of 35 that is too damped to count as a plasmon. The lowest zero that is sharp, or has little loss, is the plasmon at 14.05 eV.", "For light polarised across c, the ε₂ of the transitions between bands is already over 1 at 0.3 eV, the lowest energy that is looked at, so no onset is given. A clear window, in which it stays under 1 just above the plasmon, is looked for only where the plasmon lies under 5 eV.", "The absorption of a small sphere of it in water has no strong, clear peak between 0.5 and 5 eV, but rises to 47 μm² per μm³ by 5 eV. The sphere's plasmon needs ε₁ near −3.5 and a small ε₂.", "From 0.3 eV, the lowest energy that is looked at, to 0.70 eV, ε₁ is negative for one polarisation and positive for another, and that is the widest of several such stretches. But to count as hyperbolic it has to be larger in size than ε₂ in both, and no such range is 0.05 eV wide. Within that stretch it comes nearest at 0.36 eV, where ε is −54 + 60i across c and 27 + 63i along c.", "The remaining notes are on the crystal's structure and ground state.", "The magnetic order is undecided, since the lowest states are too close to rank with confidence."]}, "run_times": {"this_property": ["r²SCAN single point with independent-particle optics (8 atoms, 676 k-points, 338-point k-mesh for the optics, 120 bands, k·p interpolation between the k-points, spin-polarised): 2.5 min on 4 vCPUs (AMD EPYC)."]}}